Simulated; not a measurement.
{"material": "amorphous Ti₆₉Nb₂₀Si₆La₅ oxide", "family": "optical oxide films and glasses", "design": {"base": "Ti", "second": "Nb", "second_percent": 20, "third": "La", "third_percent": 5, "fourth": "Si", "fourth_percent": 6}, "nominal_atomic_percent": {"La": 1.63, "Nb": 6.5, "O": 67.48, "Si": 1.95, "Ti": 22.44}, "method": "One cell of this glass, which learned potentials quenched from the melt and DFT then relaxed. One cell's values scatter about the glass's. Springs kept the hot anions from pairing. So fast a quench leaves more disorder than a real glass has, and the composition may really crystallise or unmix. VASP then calculated the cells in r²SCAN+rVV10 at one k-point, without spin. A cell counts as relaxed if no force is over 0.15 eV/Å. A learned potential proposes how the ions follow a strain or a field, and directions in which it slides are pinned. That can leave one cell's modulus a fifth too high. The moduli are Voigt's averages, an upper bound. Neighbours are counted within 1.32 times the cation's usual distance to its three nearest anions, and their means are over the cations. The mean bond length averages each kind of bond's median. The formation energy is from the elements' crystals and molecules, whose runs had their own cutoff and k-meshes, with no correction. The electrons' responses are plain r²SCAN's. The spectrum is of independent electrons on a finer mesh, with the empty bands raised by HSE06's shift. Tauc's line is fitted where α is 30,000 to 200,000 per cm, and no gap is given where it ends well below the cells' lowest transitions. The index is at 633 nm, from ε∞ in a finite field, with that spectrum's dispersion.", "check_against_measurements": {"summary": "Against measurements on dense films and bulk glasses of oxides and oxynitrides, this method's mean error, and its root-mean-square error in a change, were: density 1% low and 5% (45 cases); Young's modulus 18% low and 21% (29 cases); index 1% high and 3% (34 cases); dielectric constant κ 3% low and 37% (76 cases); Tauc gap 13% low and 23% (31 cases, and 1 with no value). Over amorphous materials of all sorts, they were 1% high and 2% for 50 bond lengths, and 1% high and 13% for 53 coordination numbers. No formation energy or thermal conductivity was compared.", "properties": {"density": {"bar": "met", "least_change_taken_as_resolved": "12%"}, "Young's modulus": {"bar": "missed, with an error in a change of 21% (23% among films), against a bar of 11% and 64% for predicting no change", "least_change_taken_as_resolved": "26%"}, "refractive index": {"bar": "missed, with an error in a change of 4.1% among films, against a bar of 3.5% and 19% for predicting no change", "least_change_taken_as_resolved": "7%"}, "dielectric constant κ": {"bar": "missed, with an error in a change of 37% (45% among films), against a bar of 15% and 90% for predicting no change", "least_change_taken_as_resolved": "57%"}, "Tauc gap": {"bar": "missed, with an error in a change of 23%, against a bar of 9% and 39% for predicting no change", "least_change_taken_as_resolved": "26%"}, "mean bond length": {"bar": "missed, with an error in a change of 2.7% among films, against a bar of 2% and 22% for predicting no change", "least_change_taken_as_resolved": "4%"}, "mean coordination number": {"bar": "missed, with an error in a change of 13% (15% among films), against a bar of 10% and 69% for predicting no change", "least_change_taken_as_resolved": "17%"}}}, "atoms_in_the_cell": {"La": 2, "Nb": 6, "O": 66, "Si": 2, "Ti": 22}, "density_g_per_cm3": 4.116, "youngs_modulus_gpa": 119.433, "mean_coordination": 5.75, "mean_bond_length_angstrom": 1.996, "formation_energy_ev_per_atom": -3.222, "bulk_modulus_gpa": 88.677, "shear_modulus_gpa": 46.817, "failures": [], "structure_from_the_learned_potential": {"cubic_cell_side_angstrom": 10.701, "positions_angstrom": {"La": [[10.233, 8.326, 8.232], [10.263, 3.435, 7.803]], "Nb": [[1.583, 8.048, 3.148], [2.325, 5.494, 4.952], [4.679, 1.893, 3.97], [9.926, 5.925, 5.386], [6.695, 7.884, 2.064], [4.818, 1.397, 0.794]], "O": [[4.66, 7.493, 6.387], [10.24, 1.964, 5.545], [2.29, 3.889, 8.654], [6.322, 5.382, 5.759], [2.825, 1.334, 3.702], [6.605, 9.509, 6.65], [3.068, 6.075, 9.673], [6.185, 3.45, 3.837], [1.864, 2.097, 6.54], [6.709, 1.836, 0.411], [5.092, 0.025, 10.132], [4.418, 2.973, 2.241], [10.699, 1.341, 8.498], [4.79, 7.879, 2.209], [5.769, 0.589, 4.793], [0.608, 2.281, 2.761], [2.462, 10.107, 6.342], [8.885, 4.707, 6.424], [0.561, 0.212, 4.168], [5.098, 3.761, 7.799], [6.891, 8.546, 3.798], [8.986, 1.308, 10.61], [2.96, 0.558, 0.735], [4.095, 9.365, 8.19], [10.523, 7.568, 0.044], [5.137, 0.602, 2.41], [6.582, 5.808, 2.534], [1.819, 4.153, 0.921], [8.694, 5.086, 4.027], [9.297, 9.73, 9.979], [5.093, 1.242, 7.546], [0.142, 5.801, 8.899], [10.517, 10.228, 6.657], [0.678, 6.167, 4.056], [7.619, 9.444, 1.203], [10.47, 8.333, 2.782], [7.311, 2.627, 6.239], [6.01, 6.472, 8.453], [8.473, 7.114, 1.625], [0.122, 10.277, 1.247], [0.841, 1.778, 0.435], [7.211, 0.742, 8.659], [4.253, 2.871, 10.319], [4.343, 5.258, 1.016], [8.626, 10.608, 4.79], [6.873, 9.009, 9.194], [0.753, 5.297, 6.445], [8.4, 6.935, 9.394], [3.213, 5.396, 6.703], [3.904, 5.382, 3.9], [7.865, 3.282, 8.865], [3.252, 8.582, 10.587], [9.498, 7.509, 6.068], [1.847, 7.595, 7.666], [10.011, 3.78, 10.253], [2.336, 6.969, 1.855], [7.884, 4.945, 0.276], [4.135, 2.651, 5.593], [2.456, 7.653, 4.898], [1.286, 9.999, 9.188], [6.001, 7.304, 0.179], [8.834, 3.288, 1.873], [10.214, 5.325, 1.502], [2.877, 1.118, 8.566], [1.767, 3.829, 4.453], [2.239, 9.651, 2.654]], "Si": [[10.084, 0.328, 5.301], [6.829, 7.391, 9.485]], "Ti": [[10.648, 0.518, 10.15], [3.641, 2.513, 7.45], [7.388, 4.117, 5.166], [6.962, 9.967, 4.967], [3.89, 7.151, 0.793], [9.632, 8.674, 1.144], [1.47, 0.482, 7.508], [6.543, 2.5, 7.837], [8.434, 5.095, 2.133], [5.75, 10.184, 8.098], [9.66, 5.844, 10.414], [1.281, 2.045, 4.596], [5.056, 4.71, 2.676], [3.154, 4.273, 10.441], [1.944, 5.745, 8.269], [7.651, 10.699, 10.294], [5.124, 5.883, 7.009], [3.084, 8.459, 6.642], [3.191, 10.161, 9.811], [0.198, 3.428, 1.287], [8.126, 3.082, 0.018], [1.434, 0.624, 2.053]]}}, "structure_relaxed_by_dft": {"cubic_cell_side_angstrom": 10.658, "positions_angstrom": {"La": [[10.181, 8.3, 8.205], [10.272, 3.421, 7.766]], "Nb": [[1.547, 8.022, 3.131], [2.312, 5.502, 4.941], [4.668, 1.861, 3.974], [9.876, 5.911, 5.36], [6.64, 7.831, 2.06], [4.783, 1.397, 0.809]], "O": [[4.669, 7.489, 6.282], [10.185, 1.973, 5.487], [2.305, 3.885, 8.603], [6.329, 5.364, 5.682], [2.803, 1.319, 3.665], [6.665, 9.428, 6.643], [3.075, 6.064, 9.659], [6.135, 3.39, 3.827], [1.805, 2.108, 6.553], [6.686, 1.8, 0.421], [5.076, 0.024, 10.08], [4.373, 2.942, 2.224], [10.615, 1.31, 8.457], [4.746, 7.826, 2.229], [5.664, 0.517, 4.85], [0.614, 2.282, 2.748], [2.447, 10.084, 6.281], [8.853, 4.665, 6.397], [0.558, 0.21, 4.118], [5.087, 3.775, 7.744], [6.861, 8.467, 3.806], [8.949, 1.303, 10.591], [2.96, 0.568, 0.727], [4.087, 9.333, 8.135], [10.494, 7.551, 0.051], [5.162, 0.598, 2.427], [6.559, 5.772, 2.544], [1.836, 4.132, 0.907], [8.664, 5.049, 4.007], [9.254, 9.69, 9.948], [5.076, 1.245, 7.543], [0.177, 5.8, 8.881], [10.457, 10.193, 6.595], [0.655, 6.146, 4.031], [7.579, 9.407, 1.217], [10.391, 8.317, 2.801], [7.278, 2.576, 6.204], [5.983, 6.464, 8.385], [8.441, 7.075, 1.603], [0.148, 10.22, 1.234], [0.842, 1.775, 0.426], [7.2, 0.732, 8.622], [4.278, 2.855, 10.234], [4.337, 5.225, 1.022], [8.56, 10.607, 4.712], [6.838, 8.979, 9.18], [0.757, 5.313, 6.428], [8.367, 6.895, 9.36], [3.217, 5.4, 6.678], [3.901, 5.351, 3.913], [7.831, 3.272, 8.836], [3.231, 8.558, 10.559], [9.428, 7.488, 6.049], [1.862, 7.593, 7.634], [9.968, 3.771, 10.201], [2.284, 6.914, 1.84], [7.835, 4.918, 0.289], [4.072, 2.622, 5.591], [2.42, 7.62, 4.878], [1.28, 9.961, 9.147], [5.968, 7.259, 0.183], [8.816, 3.268, 1.872], [10.196, 5.307, 1.496], [2.854, 1.114, 8.535], [1.736, 3.827, 4.446], [2.256, 9.606, 2.644]], "Si": [[10.026, 0.336, 5.237], [6.796, 7.358, 9.444]], "Ti": [[10.6, 0.503, 10.121], [3.613, 2.53, 7.445], [7.385, 4.068, 5.142], [6.928, 9.896, 4.95], [3.834, 7.113, 0.799], [9.578, 8.654, 1.14], [1.438, 0.473, 7.476], [6.514, 2.505, 7.811], [8.406, 5.083, 2.117], [5.758, 10.154, 8.043], [9.64, 5.834, 10.39], [1.291, 2.06, 4.591], [5.035, 4.677, 2.676], [3.167, 4.25, 10.395], [1.955, 5.763, 8.246], [7.59, 0.006, 10.28], [5.126, 5.882, 6.921], [3.096, 8.454, 6.593], [3.2, 10.122, 9.748], [0.209, 3.406, 1.278], [8.094, 3.057, 0.024], [1.446, 0.619, 2.075]]}}, "run_times": ["melt and quench on the learned potential PET-MAD-S 1.6 (with VASP's single points, to correct its pressure), 6 runs (98 to 102 atoms): 6,715 to 9,488 s each on 4 vCPUs (AMD EPYC).", "r²SCAN+rVV10 relaxation in VASP, 6 runs (98 to 102 atoms): 365 to 2,545 s each on 16 vCPUs (AMD EPYC, Intel Xeon).", "r²SCAN response to a field in VASP, 4 runs (98 to 102 atoms): 2,788 to 4,270 s each on 16 vCPUs (AMD EPYC).", "r²SCAN+rVV10 force constants in VASP, 4 runs (98 to 102 atoms): 871 to 1,372 s each on 16 vCPUs (AMD EPYC, Intel Xeon).", "r²SCAN+rVV10 elastic constants in VASP, 6 runs (98 to 102 atoms): 1,378 to 2,549 s each on 16 vCPUs (AMD EPYC, Intel Xeon).", "HSE06 levels in VASP, 4 runs (98 to 102 atoms): 191 to 382 s each on 16 vCPUs (AMD EPYC, Intel Xeon).", "r²SCAN optical spectrum in VASP, 4 runs (98 to 102 atoms): 1,052 to 1,675 s each on 16 vCPUs (AMD EPYC).", "r²SCAN response to a field in VASP (again, by damped steps, as the Born charges had missed their sum rule) (99 atoms): 6,082 s on 16 vCPUs (AMD EPYC)."]}